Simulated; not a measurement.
{"formula": "KCuPuS3", "space_group": "Cmcm", "property": "Bader charges", "method": {"name": "r²SCAN, with Bader's analysis of the density", "program": "our DFT code", "known_error": "In our tests on over 100 crystals, our DFT code's and VASP's mean charges of an element differed by 0.01 e in the median, and by about 0.3 e at most, in perchlorates, where our DFT code's match a calculation with all the electrons."}, "notes": ["A Bader charge is not an oxidation state: in a salt it's usually smaller, and in an alloy it also counts how the atoms share the space.", "Our own script averages the atoms' charges, and gives any maximum of the density on a bond between two like atoms of a non-metal or metalloid to those atoms.", "The values leave out spin–orbit coupling.", "The remaining notes are on the crystal's structure and ground state.", "A partly filled 5f shell has several states in r²SCAN, and a calculation can end in one that is up to 0.1 eV per atom above the lowest, with another gap and another ranking of the magnetic orders.", "r²SCAN puts the filled 5f levels of plutonium too high and the empty ones too low, so the real gap may be much wider than r²SCAN's.", "r²SCAN can choose the wrong magnetic order, or give one to a crystal that really has none."], "caution": "The crystal's structure or ground state is in some doubt; see the notes after the results.", "structure": {"cell": {"a": 3.994, "b": 13.852, "c": 10.314}, "sites": [["K", "4c", 0, 0.257, 0.25], ["Cu", "4c", 0, 0.5342, 0.25], ["Pu", "4a", 0, 0, 0], ["S", "4c", 0, 0.9394, 0.25], ["S", "8f", 0, 0.3775, 0.5632]], "relaxed_in": "r²SCAN", "starting_structure": "a calculated one from the Alexandria database"}, "values": {"mean_charges_e": {"K": 0.84, "Cu": 0.48, "Pu": 1.91, "S": -1.08}, "mean_basin_volumes_Å3": {"K": 21.3, "Cu": 13.3, "Pu": 18.6, "S": 29.8}}, "ground_state": {"method": "r²SCAN", "program": "our DFT code", "energy_above_hull_meV_per_atom": 0, "magnetic_order": "ferromagnetic", "kind_of_order_is_decided_in_this_method": false}, "notes_on_the_results": {"notes": ["The remaining notes are on the crystal's structure and ground state.", "The ground state's moments on plutonium are the spins alone, without the orbital moments that spin–orbit coupling brings. The real moments on plutonium, and their order, may be quite different, or they may vanish.", "The magnetic order is undecided, since the lowest states are too close to rank with confidence."]}, "run_times": {"this_property": ["Our DFT code, r²SCAN single point with Bader charges (12 atoms, 144 k-points, spin-polarised): 42 s on 16 vCPUs (Intel Xeon)."]}}